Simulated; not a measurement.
{"series": "Permittivity and gap: a (hkl) superlattice of perovskite SrTiO₃ and SrHfO₃, with 2 and 2 planes of cations in turn, stress-free", "what_changes": "the layers' plane", "about": "These values are gathered from the members' own records, and the series may have further members that aren't given here. A pair of members is compared in the methods that have both. The methods disagree on it if two put it in opposite orders, each by more than any stated margin, and it's otherwise too close to tell if one is within that margin. Signs are counted likewise. A percentage is null where the mean size is within the margin. Agreement between methods doesn't show that they're right.", "quantities": [{"quantity": "1000 over the static permittivity normal to the layers", "methods_and_checks": ["DFT in VASP at 0 K, in small ordered cells, from structures that the learned potential PET-MAD proposed. Each functional has its own relaxations. A ferroelectric cell's permittivity is that of one frozen domain. So a dopant or strain that makes it more polar can lower it here, and yet raise it at room temperature, by bringing the Curie point nearer. No such permittivity has a check against measurements. Of the checks against measurements that bear on such cells, r²SCAN+rVV10 passed 2 and missed 2, as the members' records say. None was of a superlattice. Undoped SrTiO₃ is slightly ferroelectric here in r²SCAN+rVV10 and PBEsol, but not in the LDA, so a change that undoes this can raise its permittivity. The real crystal isn't polar even when cold, because of its ions' quantum motion, which is left out here."], "members": [{"member": "(001)", "note": "By formal charges, its ions' shifts give a polarisation in µC/cm² of 12.5 in r²SCAN+rVV10, 13.7 in PBEsol and 11.7 in the LDA. Its own record lists a doubt.", "r²SCAN+rVV10": 23.7, "PBEsol": 21.0, "LDA": 21.8}, {"member": "(110)", "note": "By formal charges, its ions' shifts give a polarisation in µC/cm² of 11.8 in r²SCAN+rVV10, 12.5 in PBEsol and 10.8 in the LDA. Its own record lists a doubt.", "r²SCAN+rVV10": 17.2, "PBEsol": 15.0, "LDA": 16.4}, {"member": "(111)", "r²SCAN+rVV10": 16.9, "PBEsol": 14.2, "LDA": 17.0}], "agreement": {"margin": 0.4, "all methods": {"on_each_member's_sign": {"agree": 3, "disagree": 0}, "on_each_pair's_order": {"agree": 2, "disagree": 1}}, "PBEsol against r²SCAN+rVV10": {"on_each_member's_sign": {"agree": 3, "disagree": 0}, "on_each_pair's_order": {"agree": 2, "disagree": 0, "too_close_to_tell": 1}, "mean_difference": -2.53, "mean_absolute_difference_as_percent_of_the_mean_size": 13.1, "mean_absolute_difference_in_changes_between_members_as_percent_of_their_mean_size": 7.4}, "LDA against r²SCAN+rVV10": {"on_each_member's_sign": {"agree": 3, "disagree": 0}, "on_each_pair's_order": {"agree": 2, "disagree": 0, "too_close_to_tell": 1}, "mean_difference": -0.867, "mean_absolute_difference_as_percent_of_the_mean_size": 4.8, "mean_absolute_difference_in_changes_between_members_as_percent_of_their_mean_size": 29.4}}}, {"quantity": "1000 over the mean static permittivity", "methods_and_checks": ["DFT in VASP at 0 K, in small ordered cells, from structures that the learned potential PET-MAD proposed. Each functional has its own relaxations. A ferroelectric cell's permittivity is that of one frozen domain. So a dopant or strain that makes it more polar can lower it here, and yet raise it at room temperature, by bringing the Curie point nearer. No such permittivity has a check against measurements. Of the checks against measurements that bear on such cells, r²SCAN+rVV10 passed 2 and missed 2, as the members' records say. None was of a superlattice. Undoped SrTiO₃ is slightly ferroelectric here in r²SCAN+rVV10 and PBEsol, but not in the LDA, so a change that undoes this can raise its permittivity. The real crystal isn't polar even when cold, because of its ions' quantum motion, which is left out here."], "members": [{"member": "(001)", "note": "By formal charges, its ions' shifts give a polarisation in µC/cm² of 12.5 in r²SCAN+rVV10, 13.7 in PBEsol and 11.7 in the LDA. Its own record lists a doubt.", "r²SCAN+rVV10": 27.0, "PBEsol": 25.7, "LDA": 25.0}, {"member": "(110)", "note": "By formal charges, its ions' shifts give a polarisation in µC/cm² of 11.8 in r²SCAN+rVV10, 12.5 in PBEsol and 10.8 in the LDA. Its own record lists a doubt.", "r²SCAN+rVV10": 21.3, "PBEsol": 19.1, "LDA": 20.6}, {"member": "(111)", "r²SCAN+rVV10": 11.0, "PBEsol": 8.6, "LDA": 12.6}], "agreement": {"margin": 0.4, "all methods": {"on_each_member's_sign": {"agree": 3, "disagree": 0}, "on_each_pair's_order": {"agree": 3, "disagree": 0}}, "PBEsol against r²SCAN+rVV10": {"on_each_member's_sign": {"agree": 3, "disagree": 0}, "on_each_pair's_order": {"agree": 3, "disagree": 0}, "mean_difference": -1.97, "mean_absolute_difference_as_percent_of_the_mean_size": 9.9, "mean_absolute_difference_in_changes_between_members_as_percent_of_their_mean_size": 6.9}, "LDA against r²SCAN+rVV10": {"on_each_member's_sign": {"agree": 3, "disagree": 0}, "on_each_pair's_order": {"agree": 3, "disagree": 0}, "mean_difference": -0.367, "mean_absolute_difference_as_percent_of_the_mean_size": 7.3, "mean_absolute_difference_in_changes_between_members_as_percent_of_their_mean_size": 22.5}}}, {"quantity": "the permittivity between fields of ±1 MV/cm normal to the layers", "methods_and_checks": ["DFT in VASP at 0 K, in small ordered cells, from structures that the learned potential PET-MAD proposed. Each functional has its own relaxations. Of the checks against measurements that bear on such cells, r²SCAN+rVV10 passed none and missed 1, as the members' records say. None was of a superlattice."], "members": [{"member": "(001)", "note": "Its own record lists a doubt.", "r²SCAN+rVV10": 42.0, "PBEsol": 47.1, "LDA": 45.7}, {"member": "(110)", "note": "Its own record lists a doubt.", "r²SCAN+rVV10": 57.8, "PBEsol": 66.4, "LDA": 61.0}, {"member": "(111)", "r²SCAN+rVV10": 59.2, "PBEsol": 69.5, "LDA": 58.2}], "agreement": {"margin": 1.7, "all methods": {"on_each_member's_sign": {"agree": 3, "disagree": 0}, "on_each_pair's_order": {"agree": 2, "disagree": 1}}, "PBEsol against r²SCAN+rVV10": {"on_each_member's_sign": {"agree": 3, "disagree": 0}, "on_each_pair's_order": {"agree": 2, "disagree": 0, "too_close_to_tell": 1}, "mean_difference": 8.0, "mean_absolute_difference_as_percent_of_the_mean_size": 15.1, "mean_absolute_difference_in_changes_between_members_as_percent_of_their_mean_size": 30.2}, "LDA against r²SCAN+rVV10": {"on_each_member's_sign": {"agree": 3, "disagree": 0}, "on_each_pair's_order": {"agree": 2, "disagree": 0, "too_close_to_tell": 1}, "mean_difference": 1.97, "mean_absolute_difference_as_percent_of_the_mean_size": 5.0, "mean_absolute_difference_in_changes_between_members_as_percent_of_their_mean_size": 27.3}}}, {"quantity": "the gap, in eV", "methods_and_checks": ["DFT in VASP at 0 K, in small ordered cells, from structures that the learned potential PET-MAD proposed. Each functional has its own relaxations, but for the hybrids and any G₀W₀, which are on the r²SCAN+rVV10 structures. Of the checks against measurements that bear on such cells, HSE06 passed 1 and missed none, as the members' records say. None was of a superlattice."], "members": [{"member": "(001)", "note": "Its own record lists a doubt.", "r²SCAN+rVV10": 3.04, "PBEsol": 2.72, "LDA": 2.57, "HSE06": 4.2, "dielectric-dependent hybrid": 4.48}, {"member": "(110)", "note": "Its own record lists a doubt.", "r²SCAN+rVV10": 3.1, "PBEsol": 2.71, "LDA": 2.74, "HSE06": 4.27, "dielectric-dependent hybrid": 4.54}, {"member": "(111)", "r²SCAN+rVV10": 3.04, "PBEsol": 2.65, "LDA": 2.68, "HSE06": 4.19, "dielectric-dependent hybrid": 4.37}], "agreement": {"margin": 0.02, "all methods": {"on_each_member's_sign": {"agree": 3, "disagree": 0}, "on_each_pair's_order": {"agree": 1, "disagree": 1, "too_close_to_tell": 1}}, "PBEsol against r²SCAN+rVV10": {"on_each_member's_sign": {"agree": 3, "disagree": 0}, "on_each_pair's_order": {"agree": 1, "disagree": 0, "too_close_to_tell": 2}, "mean_difference": -0.367, "mean_absolute_difference_as_percent_of_the_mean_size": 12.0, "mean_absolute_difference_in_changes_between_members_as_percent_of_their_mean_size": 116.7}, "LDA against r²SCAN+rVV10": {"on_each_member's_sign": {"agree": 3, "disagree": 0}, "on_each_pair's_order": {"agree": 2, "disagree": 0, "too_close_to_tell": 1}, "mean_difference": -0.397, "mean_absolute_difference_as_percent_of_the_mean_size": 13.0, "mean_absolute_difference_in_changes_between_members_as_percent_of_their_mean_size": 183.3}, "HSE06 against r²SCAN+rVV10": {"on_each_member's_sign": {"agree": 3, "disagree": 0}, "on_each_pair's_order": {"agree": 2, "disagree": 0, "too_close_to_tell": 1}, "mean_difference": 1.16, "mean_absolute_difference_as_percent_of_the_mean_size": 37.9, "mean_absolute_difference_in_changes_between_members_as_percent_of_their_mean_size": 33.3}, "dielectric-dependent hybrid against r²SCAN+rVV10": {"on_each_member's_sign": {"agree": 3, "disagree": 0}, "on_each_pair's_order": {"agree": 2, "disagree": 0, "too_close_to_tell": 1}, "mean_difference": 1.4, "mean_absolute_difference_as_percent_of_the_mean_size": 45.9, "mean_absolute_difference_in_changes_between_members_as_percent_of_their_mean_size": 183.3}}}]}